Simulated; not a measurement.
{"formula": "BeSe", "space_group": "P6_3mc", "property": "lattice thermal conductivity", "of": {"temperature_K": 600}, "method": {"name": "the phonons' Boltzmann equation with three-phonon, four-phonon and isotope scattering, and wave-like tunnelling between branches, on forces from r²SCAN", "program": "The DFT code, phono3py 4.13 and FourPhonon 1.3, with our own scripts for the force constants", "known_error": "In our test of r²SCAN near 300 K on 44 crystals that are bonded in three dimensions, it lay typically 13% above single crystals' measured values and 50% above polycrystals', and one in ten was off by a factor of 2."}, "notes": ["The conductivity is a mean over directions, for the perfect lattice as it is at 0 K, whether or not that survives to this temperature.", "The force constants were fitted to the forces in 108 randomly displaced supercells, with Born charges found by perturbation theory with r²SCAN.", "The strongest bonds set the cubic forces' share, which says little of a loosely held atom.", "The carriers' medians are weighted by the heat that each mode carries, and that of the free path needn't be the product of the other two. These medians follow whichever modes still carry the heat, so more scattering can raise them.", "Branches are counted from the lowest at each wavevector.", "The phonons' mesh has 3,971 wavevectors, and a listed mode's share of the heat is that of all its equivalent wavevectors together. The modes nearest Γ also stand for the longer waves that the mesh misses, so their shares, and those of the lowest frequencies, depend on the mesh. The four-phonon rates are sampled at random, so the lifetime and share of a mode that is scattered mostly that way can be far off.", "The grains' walls are taken to scatter every phonon.", "Wavevectors q are in the reciprocal axes of the conventional cell.", "The remaining notes are on the crystal's structure and ground state.", "The gap in r²SCAN is typically 20 to 30% too narrow, by our tests."], "structure": {"cell": {"a": 3.64, "c": 6.004}, "sites": [["Be", "2b", "1/3", "2/3", 0], ["Se", "2b", "1/3", "2/3", 0.3738]], "relaxed_in": "r²SCAN", "starting_structure": "a calculated one from the Alexandria database"}, "values": {"conductivity_W_per_m_K": 41, "conductivity_by_axis_W_per_m_K": {"a": 41, "b": 41, "c": 41}, "isotopically_pure_conductivity_W_per_m_K": 58, "conductivity_in_100_nm_grains_W_per_m_K": 22, "frequency_below_which_heat_is_carried_in_100_nm_grains_cm-1": {"50%": 136, "90%": 182}, "percent_of_heat_by_the_lowest_three_branches_in_100_nm_grains": 56, "lattice_thermal_diffusivity_mm2_per_s": 18, "isochoric_heat_capacity_MJ_per_m3_K": 2.26, "heat_carriers": {"median_free_path_nm": 56, "median_speed_km_per_s": 2.9, "median_lifetime_ps": 21, "percent_of_heat_capacity_that_carries_half_the_heat": 6.2}, "frequency_below_which_heat_is_carried_cm-1": {"50%": 124, "90%": 174}, "percent_of_heat_by_frequency_cm-1": {"0 to 20": 2, "20 to 40": 10, "40 to 60": 12, "60 to 80": 7, "80 to 100": 7, "100 to 120": 9, "120 to 140": 16, "140 to 160": 18, "160 to 180": 11, "180 to 200": 5, "over 200": 3}, "percent_of_heat_by_branch": {"1": 20, "2": 22, "3": 22, "4": 18, "5": 14, "6": 3, "7 to 12": 1}, "modes_that_carry_the_most_heat": [{"branch": 3, "at": "q = (1/19, 0, 1/11)", "equivalent_wavevectors": 12, "frequency_cm-1": 44, "speed_km_per_s": 5.8, "lifetime_ps": 140, "percent_of_heat": 3.1}, {"branch": 3, "at": "q = (1/19, 0, 0)", "equivalent_wavevectors": 6, "frequency_cm-1": 34, "speed_km_per_s": 6.0, "lifetime_ps": 190, "percent_of_heat": 2.9}, {"branch": 2, "at": "q = (1/19, 0, 1/11)", "equivalent_wavevectors": 12, "frequency_cm-1": 30, "speed_km_per_s": 4.0, "lifetime_ps": 140, "percent_of_heat": 1.6}, {"branch": 1, "at": "q = (1/19, 0, 1/11)", "equivalent_wavevectors": 12, "frequency_cm-1": 26, "speed_km_per_s": 3.4, "lifetime_ps": 120, "percent_of_heat": 1.0}, {"branch": 1, "at": "q = (1/19, 0, 0)", "equivalent_wavevectors": 6, "frequency_cm-1": 19, "speed_km_per_s": 3.3, "lifetime_ps": 220, "percent_of_heat": 1.0}, {"branch": 2, "at": "q = (1/19, 0, 0)", "equivalent_wavevectors": 6, "frequency_cm-1": 20, "speed_km_per_s": 3.6, "lifetime_ps": 190, "percent_of_heat": 1.0}, {"branch": 2, "at": "q = (1/19, 1/19, 1/11)", "equivalent_wavevectors": 12, "frequency_cm-1": 40, "speed_km_per_s": 3.8, "lifetime_ps": 110, "percent_of_heat": 0.9}, {"branch": 3, "at": "q = (0, 0, 1/11)", "equivalent_wavevectors": 2, "frequency_cm-1": 34, "speed_km_per_s": 6.6, "lifetime_ps": 150, "percent_of_heat": 0.9}], "heat_capacity_weighted_anharmonic_linewidth_percent_of_frequency": 0.73, "cubic_forces_at_classical_thermal_displacements_percent_of_harmonic": 22, "four_phonon_percent_of_heat_carrying_phonons_scattering": 23, "tunnelling_percent_of_conductivity": 0}, "ground_state": {"method": "r²SCAN", "program": "dft", "energy_above_hull_meV_per_atom": 7, "magnetic_order": "none"}, "notes_on_the_results": {"notes": ["The conductivity would be 40% higher without four-phonon scattering, and 7% lower in the relaxation-time approximation.", "Our own correction for the longest sound waves, which phono3py's mesh samples poorly, gives 5% of the conductivity.", "By the fitted force constants, the lowest optical mode at Γ is 101 cm⁻¹, moving the atoms mostly perpendicular to c, with 92% of its kinetic energy on Se; and the lowest mode of the waves that double the cell, at A, is 77 cm⁻¹, moving the atoms mostly perpendicular to c, with 91% of its kinetic energy on Se. A mode can be low because its atoms are heavy, so these shares needn't show which atom is held most loosely.", "A separate calculation of its harmonic spectrum, by frozen waves, found no imaginary mode at its own wavevectors.", "The remaining notes are on the crystal's structure and ground state.", "The crystal lies 7 meV per atom above another structure of this formula, one from the Materials Project in space group F-43m."]}, "run_times": {"this_property": ["Drawing of randomly displaced supercells: 1 s on 4 vCPUs (AMD EPYC).", "r²SCAN single point, 102 runs: from 8 s (16 atoms, 3×3×3 k-mesh) to 28 s (28 atoms, 20 k-points) on 4 vCPUs (AMD EPYC), summing to 27 min.", "r²SCAN single point, 10 runs (32 atoms): from 6 s (18 k-points) to 17 s (36 k-points) on 16 vCPUs (AMD EPYC), summing to 1.9 min.", "r²SCAN DFPT permittivity and Born charges with their ground state (4 atoms, 196 k-points, further k-points of its own for the field's response): 13 s on 4 vCPUs (AMD EPYC).", "phono3py and FourPhonon, phonon Boltzmann transport with three-phonon scattering and randomly sampled four-phonon processes, after a fit of force constants to given forces (4 atoms, 3,971 three-phonon q-points): 5.9 min on 16 vCPUs (Intel Xeon).", "Together these used 3.9 vCPU-hours."]}}